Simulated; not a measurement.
{"formula": "SrPuBr6", "space_group": "R-3", "property": "magnetic ground state among collinear orders", "method": {"name": "r²SCAN+U (U = 1 eV on Pu)", "program": "dft", "known_error": "Our tests don't give its error for the magnetic order of a compound of Np or Pu, and it can choose the wrong order, or give one to a crystal that really has none."}, "notes": ["The moments are spins alone, and a site's is that within a sphere whose radius is about 0.4 of its atom's shortest bond.", "The values with spin–orbit coupling rest on a further run, with no atom moved and the spins started along c. All the others leave it out. A small change in an actinide's spin doesn't show that the coupling matters little.", "The moments on plutonium are the spins alone, without the orbital moment, which opposes the spin and is usually as large or larger. The real moments on plutonium, and their order, may be quite different, or they may vanish."], "caution": "Some of these results are doubtful; see the notes after them.", "structure": {"cell": {"a": 7.054, "c": 20.289}, "sites": [["Sr", "3a", 0, 0, 0], ["Pu", "3b", 0, 0, 0.5], ["Br", "18f", 0.0062, 0.361, 0.0861]], "relaxed_in": "r²SCAN+U (U = 1 eV on Pu)", "starting_structure": "a calculated one from the Alexandria database"}, "values": {"magnetic_order": "ferromagnetic", "kind_of_order_is_decided_in_this_method": false, "net_moment_μB_per_formula_unit": 4.0, "magnetisation_T": 0.16, "site_moments_μB": {"Pu": 4.05, "Br": -0.04}, "with_spin_orbit": {"sizes_of_spin_moments_μB": {"Pu": 3.84}, "net_spin_moment_μB_per_formula_unit": 3.86}, "without_it_on_the_same_k_points": {"sizes_of_spin_moments_μB": {"Pu": 4.05}, "net_spin_moment_μB_per_formula_unit": 4.0}, "list_of_orders": [{"order": "parallel spins", "energy_meV_per_magnetic_atom": 0}, {"order": "spins opposed in 2/3 of the Pu–Pu pairs at 7.05 Å and 1/3 at 7.89 Å", "energy_meV_per_magnetic_atom": 0.1}, {"order": "spins opposed in 2/3 of the Pu–Pu pairs at 7.05 Å and 2/3 at 7.89 Å", "energy_meV_per_magnetic_atom": 0.2}, {"order": "spins opposed in none of the Pu–Pu pairs at 7.05 Å and all at 7.89 Å", "energy_meV_per_magnetic_atom": 0.6}]}, "ground_state": {"method": "r²SCAN+U", "program": "dft", "energy_above_hull_meV_per_atom": 23}, "notes_on_the_results": {"notes": ["By their coarse meshes of k-points, the list's energies can be several meV off.", "The magnetic order is undecided, since the lowest states are too close to rank with confidence. One of them has opposed spins and no net moment, and the values are for another. The spins lie 7.1 Å or more apart and hardly couple, so they would be paramagnetic at all but the lowest temperatures.", "This is the lowest state found from four collinear starts. The list's distances and energies, per Pu, are from rougher runs with fewer k-points, on the structure relaxed from parallel spins. With the full k-points, and relaxed only where that promised a gain, the best other state lies 0.1 meV per Pu higher. The gap depends on the order: in r²SCAN+U and on the same k-points, another state, with opposed spins and no net moment, has a gap that is 0.09 eV wider. In the rougher runs, an opposed order at +0.6 meV per Pu has a gap in r²SCAN+U that is 0.19 eV wider than parallel spins'.", "The electrons with a U may settle in several states, and this is the lowest that a search found in this cell."]}}